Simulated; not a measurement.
{"formula": "CdGeAs2", "space_group": "I-42d", "property": "lattice thermal conductivity", "of": {"temperature_K": 600}, "method": {"name": "the phonons' Boltzmann equation with three-phonon, four-phonon and isotope scattering, and wave-like tunnelling between branches, on forces from r²SCAN+rVV10", "program": "The DFT code, phono3py 4.13 and FourPhonon 1.3, with our own scripts for the force constants", "known_error": "In our test of r²SCAN near 300 K on 44 crystals that are bonded in three dimensions, it lay typically 13% above single crystals' measured values and 50% above polycrystals', and one in ten was off by a factor of 2."}, "notes": ["The crystal is taken as perfectly ordered, and any mixing of its elements on one kind of site, as in a solid solution, would usually lower the conductivity, and greatly if their masses differ widely.", "The conductivity is a mean over directions, for the perfect lattice as it is at 0 K, whether or not that survives to this temperature.", "The force constants were fitted to the forces in 140 randomly displaced supercells, without the long-range forces of Born charges, for which the crystal's gap in r²SCAN+rVV10 is too narrow.", "The strongest bonds set the cubic forces' share, which says little of a loosely held atom.", "The carriers' medians are weighted by the heat that each mode carries, and that of the free path needn't be the product of the other two. These medians follow whichever modes still carry the heat, so more scattering can raise them.", "Branches are counted from the lowest at each wavevector.", "The phonons' mesh has 1,210 wavevectors, and a listed mode's share of the heat is that of all its equivalent wavevectors together. The modes nearest Γ also stand for the longer waves that the mesh misses, so their shares, and those of the lowest frequencies, depend on the mesh. The four-phonon rates are sampled at random, so the lifetime and share of a mode that is scattered mostly that way can be far off.", "Tunnelling between branches is in the conductivity, and is left out of the shares of the heat and of the medians. Tunnelling isn't calculated again for any figure in grains, with one isotope or without four-phonon scattering.", "The grains' walls are taken to scatter every phonon.", "Wavevectors q are in the reciprocal axes of the conventional cell."], "caution": "The crystal's structure or ground state is in some doubt; see the notes after the results.", "structure": {"cell": {"a": 5.956, "c": 11.243}, "sites": [["Cd", "4a", 0, 0, 0], ["Ge", "4b", 0, 0, 0.5], ["As", "8d", 0.2784, 0.25, 0.125]], "relaxed_in": "r²SCAN+rVV10", "starting_structure": "a calculated one from the Materials Project"}, "values": {"conductivity_W_per_m_K": 3.0, "conductivity_by_axis_W_per_m_K": {"a": 2.9, "b": 2.9, "c": 3.1}, "isotopically_pure_conductivity_W_per_m_K": 3.0, "conductivity_in_100_nm_grains_W_per_m_K": 1.7, "lattice_thermal_diffusivity_mm2_per_s": 1.8, "isochoric_heat_capacity_MJ_per_m3_K": 1.64, "heat_carriers": {"median_free_path_nm": 87, "median_speed_km_per_s": 2.2, "median_lifetime_ps": 35, "percent_of_heat_capacity_that_carries_half_the_heat": 0.41}, "frequency_below_which_heat_is_carried_cm-1": {"50%": 28, "90%": 99}, "percent_of_heat_by_frequency_cm-1": {"0 to 20": 25, "20 to 40": 43, "40 to 60": 11, "60 to 80": 8, "80 to 100": 5, "100 to 120": 4, "120 to 140": 2, "over 140": 3}, "percent_of_heat_by_branch": {"1": 29, "2": 26, "3": 18, "4": 3, "5": 6, "6": 3, "7 to 24": 16}, "modes_that_carry_the_most_heat": [{"branch": 3, "at": "q = (1/11, 0, 0)", "equivalent_wavevectors": 4, "frequency_cm-1": 21, "speed_km_per_s": 4.1, "lifetime_ps": 76, "percent_of_heat": 5.3}, {"branch": 3, "at": "q = (0, 0, 1/5)", "equivalent_wavevectors": 2, "frequency_cm-1": 23, "speed_km_per_s": 3.8, "lifetime_ps": 140, "percent_of_heat": 4.8}, {"branch": 2, "at": "q = (1/11, 0, 0)", "equivalent_wavevectors": 4, "frequency_cm-1": 14, "speed_km_per_s": 2.5, "lifetime_ps": 160, "percent_of_heat": 4.4}, {"branch": 1, "at": "q = (1/11, 0, 0)", "equivalent_wavevectors": 4, "frequency_cm-1": 13, "speed_km_per_s": 2.5, "lifetime_ps": 150, "percent_of_heat": 3.8}, {"branch": 3, "at": "q = (1/11, 0, 1/5)", "equivalent_wavevectors": 8, "frequency_cm-1": 34, "speed_km_per_s": 4.0, "lifetime_ps": 28, "percent_of_heat": 3.7}, {"branch": 2, "at": "q = (1/11, 0, 1/5)", "equivalent_wavevectors": 8, "frequency_cm-1": 20, "speed_km_per_s": 2.5, "lifetime_ps": 68, "percent_of_heat": 3.4}, {"branch": 1, "at": "q = (1/11, 0, 1/5)", "equivalent_wavevectors": 8, "frequency_cm-1": 14, "speed_km_per_s": 1.7, "lifetime_ps": 140, "percent_of_heat": 3.3}, {"branch": 2, "at": "q = (1/11, 1/11, 1/5)", "equivalent_wavevectors": 8, "frequency_cm-1": 20, "speed_km_per_s": 2.0, "lifetime_ps": 96, "percent_of_heat": 2.7}], "heat_capacity_weighted_anharmonic_linewidth_percent_of_frequency": 3.1, "cubic_forces_at_classical_thermal_displacements_percent_of_harmonic": 26, "four_phonon_percent_of_heat_carrying_phonons_scattering": 25, "tunnelling_percent_of_conductivity": 5}, "measured": ["The measured thermal conductivity of the lattice is 4 W/(m K), at 300 K, on a polycrystal (quoted by Parker and Singh, arXiv:1203.1802, 2012).", "Defects scatter too, so a real sample's value tends to lie below a perfect crystal's."], "ground_state": {"method": "r²SCAN+rVV10", "program": "dft", "energy_above_hull_meV_per_atom": 0, "magnetic_order": "none"}, "notes_on_the_results": {"notes": ["The conductivity would be 35% higher without four-phonon scattering, and 1% lower in the relaxation-time approximation.", "Our own correction for the longest sound waves, which phono3py's mesh samples poorly, gives 16% of the conductivity.", "A separate calculation of its harmonic spectrum, by frozen waves, found no imaginary mode at its own wavevectors.", "The remaining notes are on the crystal's structure and ground state.", "In r²SCAN+rVV10, a gap as narrow as this crystal's is often half the real one, or less."]}, "run_times": {"this_property": ["Drawing of randomly displaced supercells: 2 s on 4 vCPUs (Intel Xeon).", "r²SCAN+rVV10 single point, 116 runs: from 16 s (24 atoms, 18 k-points) to 72 s (40 atoms, 12 k-points) on 16 vCPUs, summing to 57 min.", "r²SCAN+rVV10 single point, 28 runs (24 atoms): from 31 s (9 k-points) to 46 s (12 k-points) on 4 vCPUs (AMD EPYC), summing to 18 min.", "phono3py and FourPhonon, phonon Boltzmann transport with three-phonon scattering and randomly sampled four-phonon processes, after a fit of force constants to given forces (8 atoms, 1,210 three-phonon q-points): 2.5 min on 16 vCPUs (Intel Xeon).", "Together these used 17 vCPU-hours."]}}